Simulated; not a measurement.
{"step": "Co(CH2CHCH2)(CO)3* → Co(CO)3* + CH2CHCH2*", "face": "CoAl(110)", "about": "Part of a network of reactions for the thermal atomic layer deposition of CoAl on itself. The slab was cut from the crystal at rev-vdW-DF2's lattice (a = 2.839 Å), and is 6.2 Å thick, with its lowest 50% of atoms held and Al and Co outermost. It's the face that NiAl and RhAl have lowest in rev-vdW-DF2, and its surface energy is 5% above that of CoAl's own lowest, (210), at the middle of the film's range of chemical potentials. In rev-vdW-DF2's tests of this slab with Cl, CO and an adatom, a finer k-mesh than the energies' moved an energy of adsorption by up to 0.02 eV (0.8%), a wider cell (where the site was the same) by 0.006 eV (0.3%), and more held layers by 0.04 eV (1.9%), where the percentages are of those energies' mean size. The clean slab has no moment in rev-vdW-DF2, but r²SCAN+rVV10 has a magnetic state that is 41 meV an atom lower, which isn't used.", "method": "Plane-wave PAW DFT in our DFT code. rev-vdW-DF2 made the structures and vibrations, from starts that learned potentials proposed, and r²SCAN+rVV10, optB88-vdW and RPBE are single points on those structures. optB88-vdW is close kin to rev-vdW-DF2, so their agreement shows little, and RPBE has no dispersion, so it binds large fragments too weakly. A star marks what is adsorbed. Each fragment is alone in its cell on a clean face, where a film that grows is crowded and rough. Energies are electronic, with no zero-point energy unless they say so. The slab is Al56Co56, with its lowest 56 atoms held, in a cell of 1.60 nm² by 25 Å, with a dipole correction. Its k-mesh is 2×2 shifted for structures and 2×2 shifted for energies, which are extrapolated from a Gaussian smearing of 0.2 eV. Each energy had a search for lower electronic states. rev-vdW-DF2's also tested for a magnet, and the other methods have spin only where it found one. Wavenumbers are with the slab held still, so by the reduced mass the stretch of a bond to one of its atoms is too low, by up to about half where that atom is much the lighter. Reactants and products are each at their lowest found, and apart, from runs that aren't among those timed here. For a metal complex that any cycle doses, a whole silane, H2, O2, O3 and N2O, that is only among the forms in which it lands from the gas. Free molecules and solids were relaxed in rev-vdW-DF2 too, in cells and meshes of their own, and each method has one cutoff for them and the slab. Atoms count as bonded within 1.22 times the sum of their covalent radii plus 0.1 Å, and hollows of different stacking aren't told apart.", "search": "The learned potential PET-MAD began 64 scans, and refined the lowest, which it also tried at 24 other places. Another learned potential climbed from 32 copies of the lowest tops. DFT tried 2 of the lowest paths, and a lower one may exist. Moves between sites and conformers are taken to be faster than the step. One calculator jumped between all these structures, which is the likely cause of any warning on its trajectory's energy.", "known_errors": ["Against 15 barriers of small molecules on Ru, Rh, Ir and NiAl, derived from measurements (three are those of functionals that match molecular beams, one of them RPBE), the mean absolute error was 0.41 eV (46% of the mean size) in rev-vdW-DF2, 0.50 (55%) in r²SCAN+rVV10, 0.35 (39%) in optB88-vdW and 0.16 (18%) in RPBE. On average rev-vdW-DF2 put the 7 from the gas 0.56 eV (77%) too low, the 5 splittings on the surface 0.29 eV (31%) too low and the 3 recombinations 0.28 eV (22%) too high. In rev-vdW-DF2, 29 differences between them of over 0.2 eV (0.87 on average) were 58% off, and 86% had the right sign. So rev-vdW-DF2 missed our pass mark (0.2 eV and 25%, with differences under 50% off and 85% right in sign). RPBE met it. Trends between faces are barely tested. No measured case had a halogen, a precursor or a large ligand, or was on Mo or a silicide.", "In all 26 whole reactions that were checked against tabulated enthalpies (of metal halides, carbonyls and RuO₄), all four methods put the way from the gaseous precursor to the film too far uphill, by a mean 1.6 to 1.9 eV a molecule (47% to 57% of the mean size). Their spread doesn't show this error, and how it's shared among the steps is unknown.", "A random 162 steps were searched again on PET-MAD alone, about three times as hard and from another seed. In rev-vdW-DF2 its top was over 0.1 eV lower (about 14% of a typical barrier) in 24, and that much higher in 11. Only 10 of the lower ones were converged saddles that lead to the products, and those were at most 0.5 eV lower.", "As a test of the program alone, VASP made r²SCAN+rVV10 single points on the same structures for 1099 steps of smaller fragments without spin. Its barriers differed from our DFT code's by a mean 0.004 eV (0.6% of their mean size), and by at most 0.03."], "outcome": "The top is a saddle that was converged on DFT's forces, with a negative curvature along its mode. DFT relaxations from its two sides gave the structures before and after it. Those could stop at 0.05 eV/Å, so either may be a shelf and no true minimum.", "reaction_energy_eV": {"rev-vdW-DF2": -3.07, "r²SCAN+rVV10": -3.22, "optB88-vdW": -2.99, "RPBE": -2.49, "range": "0.73 eV, 25% of their mean size (0.23 eV without RPBE)", "signs": "agree"}, "in_rev-vdW-DF2": {"apart": {"Co(CH2CHCH2)(CO)3*": "C to 1 Co; C to 1 Al and 2 Co; H to 1 Co", "Co(CO)3*": "Co to 1 Al and 2 Co; C to 1 Co (×2)", "CH2CHCH2*": "C to 1 Co (×3)"}, "along_the_path": {"before": {"eV_against_the_top_on_the_structures_mesh": -0.2, "parting_Co1–C7_Å": 2.19, "bonded": "C to 1 Al and 1 Co; C to 1 Co; C to 1 Al and 2 Co; H to 1 Co"}, "top": {"eV_against_the_top_on_the_structures_mesh": 0.0, "parting_Co1–C7_Å": 2.45, "bonded": "C to 1 Al and 1 Co; C to 1 Co; C to 1 Al and 2 Co; H to 1 Al"}, "after": {"eV_against_the_top_on_the_structures_mesh": -3.69, "parting_Co1–C7_Å": 3.89, "bonded": "Co to 1 Al and 2 Co; C to 1 Al and 1 Co; C to 1 Co (×3); C to 1 Al and 2 Co"}}, "at_the_top": {"bonds_to_the_slab_Å": {"C2–Co(s)": [2.11], "C2–Al(s)": [2.42], "C5–Co(s)": [1.98], "C7–Co(s)": [2.14, 2.25], "C7–Al(s)": [2.27], "H8–Al(s)": [2.02]}, "own_bonds_Å": {"C2–C5": 1.45, "C5–C7": 1.46, "Co1–H8": 1.71, "C7–H8": 1.17, "Co1–C10": 1.78, "C10–O11": 1.16, "Co1–C12": 1.77, "C12–O13": 1.16, "Co1–C14": 1.77, "C14–O15": 1.16}, "bader_charge_e": -1.12, "bader_charges_e": {"Co1": 0.56, "C2": -0.35, "C5": -0.12, "C7": -0.51, "C10": 0.87, "O11": -1.11, "C12": 0.84, "O13": -1.14, "C14": 0.85, "O15": -1.13}, "work_function_eV": {"clean": 5.01, "with_it": 5.48}, "d_band_centre_of_the_bonded_atoms_when_clean_eV": -0.72, "largest_move_of_a_slab_atom_Å": 0.19, "wavenumbers_cm-1": "54i 12 17 40 42 55 58 60 90 123 137 217 280 306 319 325 346 387 406 425 471 482 514 516 525 685 748 823 924 937 991 1072 1142 1174 1319 1384 1421 1930 1949 1991 2124 2598 2855 2988 3023", "structure_Å": "Co1 0.00 0.00 3.52; C2 -1.12 -2.60 1.79; H3 -1.74 -1.74 2.11; H4 -1.53 -3.54 2.19; C5 0.31 -2.41 1.95; H6 0.92 -3.14 2.49; C7 0.90 -1.14 1.55; H8 0.33 -0.16 1.85; H9 2.00 -1.01 1.80; C10 -0.04 -1.07 4.95; O11 -0.09 -1.67 5.93; C12 -1.59 0.77 3.40; O13 -2.59 1.35 3.49; C14 1.24 1.24 3.76; O15 1.97 2.09 4.03; Al(s) -2.35 -1.62 -0.06; Co(s) 0.00 -2.50 0.00; Al(s) -0.05 0.06 -0.13; Co(s) 2.26 -0.93 -0.09"}}, "notes": ["Co(CH2CHCH2)(CO)3* is taken as it lands from the gas, with no full bond from its Co to the slab. A form with one may be much lower, and may be the one in which it lands on another face.", "Whatever has over nine atoms other than H is in a wider cell than the rest. Each energy is taken against its own cell's clean slab.", "In RPBE the reactant lies above the free molecule at this structure, so that method's rates here mean little."], "doubts": ["Some of these results are doubtful; see the notes after them."], "notes_on_the_results": {"doubts": ["The top had the program's warning on its electronic state: unconfirmed nonmagnetic state."]}, "run_times": ["a search for a fragment's poses with the learned potential PET-MAD (127 atoms): 1,530 s on 16 vCPUs (AMD EPYC).", "a search for a step's saddles with the learned potential PET-MAD (127 atoms): 7,290 s on 16 vCPUs (AMD EPYC).", "rev-vdW-DF2 search for a saddle and its ends in our DFT code, with the learned potential PET-MAD choosing the steps, 2 runs (127 atoms): 2,412 to 8,746 s each on 16 vCPUs (Intel Xeon).", "rev-vdW-DF2 relaxation of a slab in our DFT code (112 atoms): 90 s on 16 vCPUs (AMD EPYC).", "rev-vdW-DF2 single point on a slab in our DFT code, with a search for lower electronic states, 3 runs (112 to 127 atoms): 39 to 2,579 s each on 16 vCPUs (AMD EPYC, Intel Xeon).", "r²SCAN+rVV10 single point on a slab in our DFT code, with a search for lower electronic states, 2 runs (112 to 127 atoms): 229 to 454 s each on 16 vCPUs (AMD EPYC, Intel Xeon).", "optB88-vdW single point on a slab in our DFT code, with a search for lower electronic states, 2 runs (112 to 127 atoms): 59 to 73 s each on 16 vCPUs (AMD EPYC).", "RPBE single point on a slab in our DFT code, with a search for lower electronic states, 2 runs (112 to 127 atoms): 37 to 52 s each on 16 vCPUs (AMD EPYC, Intel Xeon).", "searches for saddles and their ends with a learned potential, and not DFT (127 atoms): 49 s on one shared H100.", "rev-vdW-DF2 force constants of an adsorbate by finite differences in our DFT code, 3 runs (127 atoms): 676 to 1,605 s each on 16 vCPUs (AMD EPYC, Intel Xeon)."]}